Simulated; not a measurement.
{"formula": "Rb2Li2HfSe4", "space_group": "C2/m", "property": "refractive index and optical absorption", "method": {"name": "r²SCAN+rVV10 by independent particles, moved to HSE06's gap, without excitons, local fields, phonons or spin–orbit coupling", "program": "dft", "known_error": "In our tests on 54 crystals with direct gaps over 1.2 eV, it missed the refractive index measured below the gap by 3% on average, while Abbe numbers were about a quarter too high, and absorption near the edge was often only half the measured."}, "notes": ["The onsets share the error of HSE06's gap. In our tests on 150 semiconductors to which it gave 1 to 4 eV, HSE06 missed the measured gap by 0.3 eV on average, and was up to about 1 eV too narrow in ionic ones.", "The remaining notes are on the crystal's structure and ground state.", "The gap in r²SCAN+rVV10 is typically 20 to 30% too narrow, by our tests."], "caution": "Some of these results are doubtful; see the notes after them.", "structure": {"cell": {"a": 15.05, "b": 4.046, "c": 7.858, "beta": 109.38}, "sites": [["Rb", "4i", 0.1375, 0, 0.5619], ["Li", "4i", 0.3195, 0, 0.0174], ["Hf", "2a", 0, 0, 0], ["Se", "4i", 0.1873, 0, 0.1654], ["Se", "4i", 0.4854, 0, 0.2233]], "relaxed_in": "r²SCAN+rVV10", "starting_structure": "a calculated one from the Alexandria database"}, "values": {"refractive_index_at_long_wavelengths": 2.34, "electronic_permittivity": 5.48, "refractive_index_at_589_nm": 2.63, "refractive_index_at_589_nm_by_polarisation": {"along c": 2.43, "perpendicular to the bc plane": 2.56, "along b": 2.9}, "birefringence_at_long_wavelengths": 0.179, "birefringence_at_589_nm": 0.469, "abbe_number": null, "onset_of_direct_absorption_at_1_per_μm_eV": 1.93, "onset_above_band_gap_eV": 0.06, "onset_of_direct_absorption_at_10_per_μm_eV": 3.31, "direct_absorption_at_589_nm_per_μm": 2.9, "efficiency_of_an_ideal_solar_cell_0.5_μm_thick_by_direct_absorption_percent": 22.7}, "ground_state": {"method": "r²SCAN+rVV10", "program": "dft", "energy_above_hull_meV_per_atom": 0, "magnetic_order": "none"}, "notes_on_the_results": {"notes": ["Every transition is moved up by 0.47 eV, which makes the least direct gap 1.87 eV, as in HSE06. That is also its band gap.", "The transition across r²SCAN+rVV10's least direct gap, at Γ, is weak: its Kane energy 2|p|²/m is 0.48 eV, as a mean over polarisations. The first transition at that point whose mean Kane energy is 1 eV or more lies 1.29 eV higher.", "Some polarisation reaches 1 per μm at 1.88 eV, and at 3.25 eV all of them do, a spread of 1.37 eV. The first polarisation lies along b and the last perpendicular to the bc plane, 90° apart.", "Up to 9 eV, the mean ε₂, smoothed by 0.1 eV, has peaks of 0.99 at 2.3 eV, 8.7 at 3.7 eV and 7.0 at 6.7 eV.", "Light of 589 nm lies above the direct gap, so the index there is the real part of a complex one, which we haven't tested and which can change fast with the wavelength. The mean index doesn't rise from 656 nm to 486, where it is 2.59 and 2.55, so it has no Abbe number.", "Sunlight (AM1.5G) offers 17.8 mA/cm² above the band gap of 1.87 eV, of which a film 500 nm thick on a mirror, with no reflection at its front, absorbs 15.7. With only the radiative loss of a perfect absorber with that gap, a film's efficiency would be 22.7%.", "Spin–orbit coupling, which is left out, narrows the least direct gap by 0.09 eV, and may move the onsets by as much."]}, "run_times": {"this_property": ["HSE06 single point with band energies (9 atoms, 80 k-points, bands at 3 k-points): 46 s on 16 vCPUs (Intel Xeon).", "r²SCAN+rVV10 single point with independent-particle optics (9 atoms, 80 k-points, 104 bands, k·p interpolation between the k-points): 36 s on 4 vCPUs (AMD EPYC).", "r²SCAN+rVV10 single point with independent-particle optics (9 atoms, 80 k-points, 1 k-point for the optics, 19 empty bands): 22 s on 4 vCPUs (AMD EPYC).", "Together these used 16 vCPU-minutes."]}}